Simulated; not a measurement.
{"formula": "VCoB", "space_group": "Pmma", "property": "orbital make-up of the electronic states", "method": {"name": "r²SCAN, with Löwdin's projections of the states", "program": "our DFT code", "known_error": "In our tests on 61 crystals, our DFT code and VASP agreed within 0.05 eV on a centre and 1 point on a share nine times in ten, but another choice of orbitals often changes a share by 10 to 60% of itself, and typically moves a centre by 0.1 eV, or by 0.3 for an early metal's d and 0.7 for a metal's p."}, "notes": ["Our DFT code projects the states on free atoms' orbitals, made orthogonal by Löwdin's method, and our own script averages over energy, so counts and shares are approximate.", "A shell's centre is the mean energy of the middle 80% of its filled states, over all its element's atoms, and its marks are the means around their 10% and 90% points. Its count includes its share of the bonds, so a formally empty shell has one too.", "Energies are from the Fermi level, and states are counted down to −12 eV, or −17 for V 3d and B 2p. A shell may have gaps between its marks, so its centre is a mean and needn't be a level. Weight in a distant band can pull a mark far out, and the centre too.", "Densities of states are of both spins, and are converged to about 5%, except beside narrow peaks and in dips. Those at the Fermi level are averaged over about 0.1 eV, so beside a steep edge they take in its tail.", "The rest of the states lies in shells that aren't named, such as most elements' outer s, or in no orbital, as between the atoms. Most metals' empty p shells aren't projected on, so their neighbours' counts and shares take in part of that weight.", "The remaining notes are on the crystal's structure and ground state.", "r²SCAN puts the magnetic metals Cr, Fe and Co too low in energy beside many of their compounds, so one that has been made can seem unstable, most of all where that element is among its competing phases.", "r²SCAN can give a metal moments that are too large, or that the real one lacks, and can choose the wrong order."], "values": {"filled_shells": {"V 3d": {"electrons_per_atom": 3.9, "centre_eV": -2.63, "lower_mark_eV": -5.9, "upper_mark_eV": -0.6}, "Co 3d": {"electrons_per_atom": 7.7, "centre_eV": -2.83, "lower_mark_eV": -5.0, "upper_mark_eV": -1.1}, "B 2p": {"electrons_per_atom": 2.8, "centre_eV": -4.4, "lower_mark_eV": -7.4, "upper_mark_eV": -1.7}}, "states_at_the_fermi_level_per_eV_per_atom": 0.41, "mean_states_per_eV_per_atom_in_ranges_from_the_fermi_level": {"−1.5 to 0 eV": 0.62, "−0.3 to 0 eV": 0.38, "0 to 0.3 eV": 0.4, "0 to 1.5 eV": 0.89}, "shares_at_the_fermi_level_percent": {"V 3d": 63, "Co 3d": 27, "B 2p": 7, "the rest": 3}, "states_at_the_fermi_level_per_eV_per_atom_of_its_element": {"V 3d": 0.77, "Co 3d": 0.33, "B 2p": 0.087}}, "structure": {"cell": {"a": 9.975, "b": 2.94, "c": 5.797}, "sites": [["V", "2e", 0.25, 0, 0.1438], ["V", "4i", 0.0455, 0, 0.7697], ["Co", "2f", 0.25, 0.5, 0.8024], ["Co", "4j", 0.1225, 0.5, 0.426], ["B", "2e", 0.25, 0, 0.5494], ["B", "4j", 0.0854, 0.5, 0.0515]], "relaxed_in": "r²SCAN", "starting_structure": "a calculated one from the Alexandria database"}, "ground_state": {"method": "r²SCAN", "program": "our DFT code", "energy_above_hull_meV_per_atom": 57, "magnetic_order": "ferromagnetic"}, "notes_on_the_results": {"notes": ["Within 1.5 eV of the Fermi level the density of states, per eV and atom and averaged over about 0.1 eV, is highest (1.24) at +1.20 eV. Within 1.5 eV of the Fermi level it is lowest (0.35) at −0.30 eV."]}, "run_times": {"this_property": ["Our DFT code, r²SCAN single point with density of states (18 atoms, 288 k-points, 1,848-point k-mesh for the density of states, spin-polarised): 1.9 min on 16 vCPUs (AMD EPYC)."]}}